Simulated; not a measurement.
{"formula": "HfRh3", "space_group": "Pm-3m", "property": "the elastic constants, and the bulk, shear and Young's moduli, in a hybrid", "method": {"name": "small strains in a hybrid, starting from the crystal as relaxed in r²SCAN0", "program": "dft", "run_in": "r²SCAN0", "in_general": "The crystal is strained slightly along each independent direction, in the hybrid that relaxed it and its own magnetic order. Each cell's atoms are relaxed on a coarse k-mesh, and r²SCAN's change of stress on a fine one corrects for that, except in a magnetic or correlated insulator, or where a strain nearly closes r²SCAN's gap. The moduli are Hill's means at 0 K. The DFT code relaxes the crystal and each strained cell's atoms, and gives the stresses. Our own scripts combine them and fit the constants."}, "caution": "Some of these results are doubtful; see the notes after them.", "structure": {"cell": {"a": 3.889}, "sites": [["Hf", "1a", 0, 0, 0], ["Rh", "3c", 0, 0.5, 0.5]], "relaxed_in": "r²SCAN0", "starting_structure": "a measured one from the Crystallography Open Database"}, "values": {"bulk_modulus_in_GPa": 259, "shear_modulus_in_GPa": 149, "Young's_modulus_in_GPa": 375}, "notes_on_the_results": {"notes": ["The DFT code strained the relaxed crystal in r²SCAN0. Its largest moment is 0.06 μB. Its stresses are corrected for a coarse k-mesh by runs of r²SCAN. r²SCAN has next to no gap there, so that correction is rough. With unscreened exchange a metal's shear constants may be further off.", "Elastic constants in GPa (atoms relaxed under strains of about 2%): C₁₁ = 409, C₁₂ = 185, C₄₄ = 180.", "A polycrystal, by Hill's mean: bulk modulus 259 GPa, shear modulus 149 GPa, Young's modulus 375 GPa, Poisson's ratio 0.26.", "With 500 k-points on the coarse mesh in place of 343, the bulk and shear moduli are 258 and 146 GPa, and single strains' stiffnesses move by up to 5%.", "Held at the hybrid's lattice and not its own, and with its atoms relaxed, r²SCAN gives a bulk modulus of 264 GPa and a shear modulus of 135 GPa."], "on_the_method": {"caveats": ["The DFT code strained the relaxed crystal in r²SCAN0. Its largest moment is 0.06 μB. Its stresses are corrected for a coarse k-mesh by runs of r²SCAN.", "r²SCAN has next to no gap there, so that correction is rough. With unscreened exchange a metal's shear constants may be further off.", "With 500 k-points on the coarse mesh in place of 343, the bulk and shear moduli are 258 and 146 GPa, and single strains' stiffnesses move by up to 5%."]}}, "run_times": {"this_calculation": ["r²SCAN relaxation in a fixed cell for the elastic constants, 6 runs (4 atoms, 19×19×19 k-mesh, spin-polarised, 1 step): 11 to 97 s each on 16 vCPUs, summing to 5.6 min.", "r²SCAN0 relaxation in a fixed cell for the elastic constants, 6 runs (4 atoms, 7×7×7 k-mesh, spin-polarised, 1 step): 78 s to 2.6 min each on 16 vCPUs, summing to 11 min.", "r²SCAN single point for the elastic constants, 6 runs (4 atoms): from 2 s (7×7×7 k-mesh) to 7 s (19×19×19 k-mesh) on 4 vCPUs, summing to 24 s.", "r²SCAN single point for the elastic constants, 2 runs (4 atoms, 19×19×19 k-mesh): 17 to 21 s each on 16 vCPUs (Intel Xeon).", "r²SCAN0 single point for the elastic constants, 2 runs (4 atoms, 500 k-points): 80 s to 2.1 min each on 16 vCPUs (Intel Xeon).", "Together these used 5.4 vCPU-hours."]}}